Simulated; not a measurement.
{"formula": "Be(NH3)2Cl2", "space_group": "P2_1/c", "property": "band gap", "method": {"name": "HSE06, without phonons or spin–orbit coupling, but for the values that name the coupling", "program": "dft", "known_error": "In our tests on crystals of molecules or rare-gas atoms, HSE06's gap was 2 to 4.6 eV narrower than our G₀W₀'s and 3.8 narrower than one measured band gap, though 0.3 above one edge of absorption."}, "structure": {"cell": {"a": 6.541, "b": 11.492, "c": 8.365, "beta": 129.09}, "sites": [["Be", "4e", 0.2335, 0.1326, 0.4575], ["N", "4e", 0.0408, 0.0404, 0.2514], ["N", "4e", 0.4606, 0.2032, 0.453], ["H", "4e", 0.06, 0.5851, 0.3842], ["H", "4e", 0.0976, 0.5001, 0.2474], ["H", "4e", 0.1427, 0.5228, 0.7426], ["H", "4e", 0.3829, 0.7326, 0.9041], ["H", "4e", 0.3844, 0.2266, 0.8571], ["H", "4e", 0.4619, 0.651, 0.0959], ["Cl", "4e", 0.0071, 0.7494, 0.5555], ["Cl", "4e", 0.4347, 0.0379, 0.7249]], "relaxed_in": "r²SCAN+rVV10", "starting_structure": "a calculated one from the Open Quantum Materials Database"}, "values": {"band_gap_eV": 6.87, "gap_type": "direct", "valence_top_at": "Γ", "conduction_bottom_at": "Γ", "least_direct_gap_eV": 6.87, "band_gap_with_spin_orbit_eV": 6.85}, "ground_state": {"method": "r²SCAN+rVV10", "program": "dft", "energy_above_hull_meV_per_atom": 0, "band_gap_eV": 5.97, "magnetic_order": "none"}, "notes_on_the_results": {"notes": ["The gap with spin–orbit coupling is HSE06's, less the 0.02 eV that the coupling takes from the gap in r²SCAN on this structure."]}, "run_times": {"this_property": ["HSE06 single point with band energies (44 atoms, 12 k-points, bands at 6 k-points): 24 s on 16 vCPUs (Intel Xeon).", "r²SCAN single point (44 atoms, 18 k-points): 18 s on 4 vCPUs (Intel Xeon).", "r²SCAN single point (44 atoms, 84 k-points): 17 s on 16 vCPUs (Intel Xeon).", "r²SCAN single point with band energies, 3 runs (44 atoms, 18 k-points): from 4 s (bands at 5 k-points) to 17 s (bands at 78 k-points) on 16 vCPUs (Intel Xeon), summing to 27 s.", "r²SCAN+SOC single point with band energies (44 atoms, 18 k-points, with a search for the band edges over many further k-points): 38 s on 16 vCPUs (Intel Xeon).", "Together these used 29 vCPU-minutes.", "Of these, the runs added for a study of the band edges with spin–orbit coupling (methods run: r²SCAN, r²SCAN+SOC) used 23 vCPU-minutes.", "A calculation may also rest on runs that weren't added for it."]}}